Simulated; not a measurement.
{"formula": "NiPd3Pt12", "space_group": "P4/mmm", "property": "Bader charges", "method": {"name": "r²SCAN, with Bader's analysis of the density", "program": "our DFT code", "known_error": "In our tests on over 100 crystals, our DFT code's and VASP's mean charges of an element differed by 0.01 e in the median, and by about 0.3 e at most, in perchlorates, where our DFT code's match a calculation with all the electrons."}, "notes": ["Sites are numbered by element in the order of the structure's list, and are given only where an element's atoms differ by 0.05 e or more.", "A Bader charge is not an oxidation state: in a salt it's usually smaller, and in an alloy it also counts how the atoms share the space.", "Our own script averages the atoms' charges, and gives any maximum of the density on a bond between two like atoms of a non-metal or metalloid to those atoms.", "Electrons between the atoms, as in an electride, count as an atom's unless the density has a maximum there.", "The values leave out spin–orbit coupling.", "The remaining notes are on the crystal's structure and ground state.", "r²SCAN can give a metal moments that are too large, or that the real one lacks, and can choose the wrong order."], "values": {"mean_charges_e": {"Ni": 0.58, "Pd": 0.19, "Pt": -0.1}, "charges_of_unlike_sites_e": {"Pt1": -0.11, "Pt2": -0.06, "Pt3": -0.09, "Pt4": -0.13, "Pt5": -0.07}, "mean_basin_volumes_Å3": {"Ni": 9.8, "Pd": 13.5, "Pt": 15.8}}, "structure": {"cell": {"a": 3.91, "c": 15.65}, "sites": [["Ni", "1a", 0, 0, 0], ["Pd", "1b", 0, 0, 0.5], ["Pd", "2g", 0, 0, 0.2467], ["Pt", "1c", 0.5, 0.5, 0], ["Pt", "1d", 0.5, 0.5, 0.5], ["Pt", "2h", 0.5, 0.5, 0.2468], ["Pt", "4i", 0, 0.5, 0.1192], ["Pt", "4i", 0, 0.5, 0.3738]], "relaxed_in": "r²SCAN", "starting_structure": "a calculated one from the Alexandria database"}, "ground_state": {"method": "r²SCAN", "program": "our DFT code", "energy_above_hull_meV_per_atom": 1, "magnetic_order": "ferromagnetic"}, "run_times": {"this_property": ["Our DFT code, r²SCAN single point with Bader charges (16 atoms, 1,152 k-points, spin-polarised): 3.4 min on 16 vCPUs (Intel Xeon)."]}}